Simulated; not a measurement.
{"formula": "Cr2AsO6", "space_group": "P4_2/mnm", "property": "relaxed structure and formation energy", "method": {"name": "r²SCAN+U (U = 1 eV on Cr)", "program": "dft", "known_error": "On oxides and halides with a U in our tests, it missed measured formation enthalpies by 0.03 eV per atom and volumes by 1% on average. Its competing phases and elements may have used any of our builds. Put on one zero, their energies agreed within 0.13 meV per atom in nine of ten, but about one magnetic run in fifty ended in another state."}, "notes": ["A learned potential took the relaxation's first steps, and DFT finished it. No distortion of lower symmetry was looked for, except any that an order of spins or orbitals brings, so the crystal may be unstable against one.", "The hull is built from a list of measured and predicted phases of these elements, in the same method. Most of those were relaxed by a learned potential and then loosely by DFT, which in a few left the potential's cell as it was.", "The energies of the metals with a U, and of O₂, F₂ and Cl₂, each have a shift that is fitted to measured formation enthalpies.", "A label such as O1 counts that element's sites, in the structure's order.", "The formation energy is relative to Cr's fitted energy, black As (not its usual form) and O₂'s fitted energy.", "r²SCAN+U can choose the wrong magnetic order, or give one to a crystal that really has none."], "caution": "Some of these results are doubtful; see the notes after them.", "values": {"formation_energy_eV_per_atom": -1.916, "energy_above_hull_meV_per_atom": 8, "band_gap_eV": 0.0, "states_at_fermi_level_per_eV_per_atom": 0.22, "unenhanced_sommerfeld_coefficient_mJ_per_K2_per_mol_of_atoms": 0.52, "density_g_per_cm3": 5.36, "volume_Å3_per_atom": 9.47, "magnetic_order": "ferromagnetic", "kind_of_order_is_decided_in_this_method": true, "net_moment_μB_per_formula_unit": 5.0, "dimensions_of_bonding": 3, "is_polar": false, "nearest_neighbours_Å": {"As–O": 1.83, "Cr–O": 1.93}, "neighbours": {"Cr": "6 O at 1.93 Å [CrO₆ octahedron, angles 76 to 100°]", "As": "6 O (4 at 1.83 and 2 at 1.84 Å) [AsO₆ octahedron, angles 81 to 99°]", "O1": "1 As at 1.84 Å and 2 Cr at 1.93 Å", "O2": "1 As at 1.83 Å and 2 Cr at 1.93 Å"}, "shortest_distances_of_other_pairs_Å": {"Cr–Cr": 2.9}, "lowest_mixture_of_other_formulas": [{"formula": "CrAsO4", "space_group": "Pbcn", "share_of_atoms": 0.667, "formation_energy_eV_per_atom": -1.836, "structure_is_from": "our own calculations"}, {"formula": "CrO2", "space_group": "P4_2/mnm", "share_of_atoms": 0.333, "formation_energy_eV_per_atom": -2.077, "structure_is_from": "the Materials Project"}], "energy_above_that_mixture_meV_per_atom": 1}, "structure": {"cell": {"a": 4.417, "c": 8.733}, "sites": [["Cr", "4e", 0, 0, 0.334], ["As", "2a", 0, 0, 0], ["O", "4f", 0.295, 0.295, 0], ["O", "8j", 0.3091, 0.3091, 0.3404]], "relaxed_in": "r²SCAN+U (U = 1 eV on Cr)", "before_relaxation": {"source": "a calculated one from the Alexandria database", "space_group": "P4_2/mnm", "cell": {"a": 4.505, "c": 8.894}, "sites": [["Cr", "4e", 0, 0, 0.3341], ["As", "2a", 0, 0, 0], ["O", "4f", 0.2948, 0.2948, 0], ["O", "8j", 0.3103, 0.3103, 0.341]]}}, "notes_on_the_results": {"notes": ["The states at the Fermi level are averaged over about 0.1 eV. Its bands overlap so little that this average may be what gives it most of them, so they and the Sommerfeld coefficient are only rough.", "Through its 6 O, Cr shares edges with 1 Cr and 1 As, and corners with 4 Cr (Cr–O–Cr 126°) and 4 As. Through its 6 O, As shares edges with 2 Cr, and corners with 8 Cr.", "The crystal lies 8 meV per atom above another structure of this formula, one from our own calculations in space group P2_1. That structure has a formation energy of −1.924 eV per atom and 9.5 Å³ per atom, and is listed with 18 atoms in its primitive cell. On its own mesh of k-points, that structure's gap is 0.1 eV in r²SCAN+U (a full calculation may find another magnetic order, and a gap that differs by about 1 eV).", "The relaxed crystal is itself among the listed phases, one from Alexandria.", "Occupations of the d shells' natural orbitals, out of 1 for each spin, with U = 1 eV on Cr: Cr, majority 0.98, 0.93, 0.79, 0.34 × 2 and minority 0.27, 0.26, 0.12 × 2, 0.07.", "The electrons with a U may settle in several states, and this is the lowest that a search found in this cell.", "It has no gap, as the valence and conduction bands overlap, by at least 0.09 eV.", "The crystal comes out as a metal with its U, which suits insulators: a U favours moments, and an order of charges or orbitals that would open a gap can be missed."]}, "run_times": {"relaxation_and_ground_state": ["The learned potential PET-OMat, first guess at the structure, which DFT may not use (18 atoms): 9 s on 4 vCPUs (AMD EPYC).", "r²SCAN+U single point, 19 runs (18 atoms): from 8 s (36 k-points, spin-polarised, light settings) to 34 s (75 k-points, spin-polarised) on 4 vCPUs (AMD EPYC), summing to 5.6 min.", "r²SCAN+U single point, 17 runs (spin-polarised): from 7 s (18 atoms, 192 k-points, light settings) to 52 s (36 atoms, 280 k-points) on 16 vCPUs (AMD EPYC), summing to 7.2 min.", "r²SCAN+U search for the lowest filling of the orbitals, 2 runs (18 atoms, 18 k-points, spin-polarised, light settings): 10 to 43 s each on 4 vCPUs (AMD EPYC).", "r²SCAN+U relaxation, 6 runs (spin-polarised): from 17 s (18 atoms, 216 k-points, 6 steps) to 72 s (36 atoms, 147 k-points, 7 steps) on 16 vCPUs (AMD EPYC), summing to 4.3 min.", "r²SCAN+U single point with band energies, 5 runs (18 atoms, 512 k-points, spin-polarised): from 13 s (bands at 10 k-points) to 35 s (bands at 416 k-points) on 16 vCPUs (AMD EPYC), summing to 92 s.", "Together these used 3.9 vCPU-hours."]}}